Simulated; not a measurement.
{"material": "amorphous Ta₀.₆Y₀.₄O₂.₁ on GaN", "family": "amorphous insulators on GaN and silicon carbide", "design": {"channel": "GaN", "host": "Ta", "guest": "Y", "share": 0.4, "nitrogen": 0}, "what": "one cell of amorphous Ta₀.₆Y₀.₄O₂.₁", "formula": "Ta19Y13O67", "method": "Quenched from the melt with the learned potential PET-MAD, which also gave the vibrations, and relaxed with its cell in r²SCAN (our DFT code). The gap with vibrations is from one snapshot, so its difference from the gap at rest is noisy. A gap is at Γ. It passes over one filled level for every 20 anions, and up to as many empty ones that are spread over fewer than ten atoms. The optical permittivity is from r²SCAN in VASP.", "check_against_measurements": {"summary": "Barriers for holes were compared with 18 photoemission values from three groups, mostly of simple oxides on GaN. A change of insulator within one group's values was 0.63 eV off, against 1.03 eV for predicting no change, but among the metal oxides alone it was hardly better than predicting no change. Barriers for electrons failed the same check (1.6 eV off, no better than no change), and oxynitrides, the interface's own dipole and the other properties are unchecked.", "properties": {"barrier for holes": {"bar": "missed, with an error in a change of 0.63 eV, where 0.5 was allowed and predicting no change gives 1.03", "least_change_taken_as_resolved": "0.65 eV"}}, "failed": {"barrier for electrons": "an error in a change of 1.63 eV, against a bar of 0.50 and 1.60 for predicting no change"}}, "known_limit": "Against 12 measured cases on GaN and SiC, ten of this method's conduction edges were within about 0.8 eV, as often high as low. MgO's was about 3 eV too low, and that of an oxide of Al and Ti 1.5 eV too high. So a change in the barrier for electrons between insulators was no better than predicting none.", "caveats": ["By our own rule, a cell is partly crystallised if its cations' strongest Bragg peak is over half a perfect crystal's. Glassy ones have 0.15 to 0.4 of it, and some lie between.", "The hybrid's gaps of these glasses can miss those of real films by about 2 eV either way. Silica's is 9.9 eV against a measured 8.9 (Afanas'ev and Stesmans, 2000), and MgO's barriers on GaN are 2.3 eV for holes and 0.1 for electrons, against a measured 1.2 and 2.8 (Supardan and colleagues, 2019)."], "quench_ps": 14.4, "partly_crystallised": false, "density_g_cm3": 6.933, "optical_permittivity_zz": 4.11, "gap_ev": {"r2scan": 3.896, "hse06": 4.979, "dielectric_dependent_pbe0": 5.685, "dielectric_dependent_pbe0_with_vibrations": 5.433}, "cations": {"Ta": {"anions_around": 5.789, "median_bond_angstrom": 1.969}, "Y": {"anions_around": 7.231, "median_bond_angstrom": 2.322}}, "largest_force_left_ev_angstrom": 0.027, "structure_from_learned_potential": {"lattice_angstrom": [[11.156, 0.0, 0.0], [0.0, 11.156, 0.0], [0.0, 0.0, 11.156]], "sites_fractional": [["O", 0.3353, 0.6914, 0.8505], ["Ta", 0.4534, 0.9106, 0.1801], ["Ta", 0.9923, 0.342, 0.8532], ["Ta", 0.0498, 0.2891, 0.2009], ["O", 0.6427, 0.2731, 0.9692], ["O", 0.0727, 0.1438, 0.5903], ["O", 0.6677, 0.8052, 0.9056], ["Ta", 0.003, 0.8118, 0.9595], ["Ta", 0.447, 0.9374, 0.4912], ["O", 0.2263, 0.5585, 0.08], ["O", 0.9893, 0.1269, 0.1502], ["O", 0.6659, 0.4265, 0.3413], ["Ta", 0.3303, 0.6671, 0.0164], ["Y", 0.5636, 0.577, 0.2416], ["O", 0.8187, 0.4302, 0.5215], ["O", 0.9506, 0.3579, 0.6924], ["O", 0.8894, 0.0075, 0.7259], ["O", 0.0678, 0.8567, 0.117], ["Y", 0.8639, 0.4916, 0.0795], ["O", 0.7291, 0.1589, 0.4009], ["Y", 0.8338, 0.156, 0.0375], ["Ta", 0.3607, 0.4025, 0.5385], ["O", 0.4114, 0.3467, 0.9753], ["O", 0.4732, 0.5901, 0.0333], ["O", 0.9065, 0.7948, 0.8195], ["O", 0.5607, 0.9711, 0.0695], ["O", 0.5113, 0.8067, 0.5917], ["O", 0.383, 0.5053, 0.2468], ["O", 0.0519, 0.6302, 0.6712], ["Ta", 0.7523, 0.916, 0.8196], ["O", 0.8435, 0.7116, 0.4919], ["O", 0.8584, 0.4535, 0.8816], ["Y", 0.49, 0.1511, 0.0135], ["O", 0.1307, 0.457, 0.8465], ["O", 0.1755, 0.6766, 0.2896], ["O", 0.839, 0.9563, 0.9732], ["O", 0.5616, 0.7796, 0.2016], ["Ta", 0.2398, 0.7112, 0.4594], ["O", 0.3739, 0.7889, 0.3993], ["O", 0.1029, 0.9382, 0.665], ["O", 0.3495, 0.0482, 0.124], ["O", 0.4124, 0.302, 0.4197], ["Y", 0.9569, 0.8056, 0.6288], ["O", 0.7429, 0.0464, 0.1983], ["O", 0.5242, 0.0643, 0.5749], ["O", 0.1896, 0.3495, 0.3167], ["Ta", 0.1115, 0.0121, 0.4888], ["O", 0.1051, 0.8215, 0.4617], ["O", 0.4226, 0.1505, 0.8315], ["Ta", 0.6729, 0.752, 0.5403], ["O", 0.6391, 0.0455, 0.8098], ["O", 0.9816, 0.5499, 0.4047], ["Y", 0.2944, 0.3162, 0.8029], ["O", 0.665, 0.9102, 0.4324], ["O", 0.467, 0.5319, 0.5429], ["O", 0.9759, 0.2707, 0.3491], ["O", 0.1309, 0.2134, 0.826], ["O", 0.0473, 0.471, 0.188], ["O", 0.7939, 0.3001, 0.1747], ["Ta", 0.2176, 0.5105, 0.2576], ["O", 0.7521, 0.8537, 0.6561], ["O", 0.8175, 0.5958, 0.2429], ["O", 0.4544, 0.0019, 0.3296], ["O", 0.3217, 0.5001, 0.73], ["O", 0.6635, 0.4914, 0.089], ["Ta", 0.0374, 0.0731, 0.7587], ["Y", 0.9842, 0.7224, 0.2521], ["Y", 0.331, 0.1946, 0.2834], ["Y", 0.7289, 0.8476, 0.1008], ["O", 0.9406, 0.9905, 0.4473], ["Ta", 0.7903, 0.9955, 0.3557], ["O", 0.8435, 0.8554, 0.2682], ["O", 0.2953, 0.9788, 0.5317], ["Ta", 0.5469, 0.1642, 0.71], ["O", 0.9168, 0.1832, 0.8584], ["Ta", 0.675, 0.27, 0.2854], ["O", 0.1982, 0.2253, 0.1341], ["Ta", 0.5622, 0.4237, 0.9698], ["O", 0.1787, 0.0714, 0.3482], ["O", 0.2067, 0.3515, 0.5958], ["Ta", 0.183, 0.6058, 0.7666], ["O", 0.3329, 0.8107, 0.1065], ["O", 0.6482, 0.6504, 0.4052], ["O", 0.2465, 0.5361, 0.4435], ["O", 0.6721, 0.267, 0.6985], ["O", 0.1222, 0.7048, 0.9057], ["O", 0.2701, 0.6993, 0.626], ["Y", 0.1474, 0.0351, 0.0902], ["O", 0.4356, 0.2962, 0.6591], ["O", 0.0777, 0.9759, 0.9063], ["O", 0.672, 0.6253, 0.6505], ["Y", 0.7564, 0.4409, 0.7072], ["Y", 0.0291, 0.3696, 0.5077], ["Ta", 0.8129, 0.5547, 0.4107], ["O", 0.5308, 0.2303, 0.2044], ["O", 0.5817, 0.4873, 0.8192], ["O", 0.9002, 0.7083, 0.0551], ["O", 0.9745, 0.3257, 0.0345], ["Y", 0.4733, 0.6288, 0.707]]}, "structure_after_r2scan": {"lattice_angstrom": [[11.119, 0.234, -0.028], [0.234, 10.836, 0.166], [-0.028, 0.166, 11.27]], "sites_fractional": [["O", 0.3408, 0.6891, 0.8436], ["Ta", 0.4515, 0.9049, 0.1938], ["Ta", 0.999, 0.3513, 0.8519], ["Ta", 0.034, 0.2805, 0.2068], ["O", 0.6563, 0.2786, 0.9794], ["O", 0.0617, 0.1503, 0.5826], ["O", 0.6715, 0.7881, 0.911], ["Ta", 0.0013, 0.8202, 0.9626], ["Ta", 0.447, 0.9496, 0.4896], ["O", 0.2139, 0.5724, 0.0915], ["O", 0.9937, 0.1163, 0.1466], ["O", 0.6878, 0.427, 0.3303], ["Ta", 0.31, 0.6792, 0.0111], ["Y", 0.5412, 0.5533, 0.2571], ["O", 0.8176, 0.4331, 0.5199], ["O", 0.9565, 0.3725, 0.6911], ["O", 0.8876, 0.006, 0.7297], ["O", 0.0712, 0.8568, 0.1145], ["Y", 0.8621, 0.4946, 0.0742], ["O", 0.7188, 0.1606, 0.4143], ["Y", 0.8429, 0.1574, 0.0278], ["Ta", 0.3552, 0.3954, 0.542], ["O", 0.4176, 0.3384, 0.9802], ["O", 0.4484, 0.5836, 0.0398], ["O", 0.9107, 0.7881, 0.8195], ["O", 0.578, 0.9578, 0.1009], ["O", 0.5058, 0.8041, 0.5797], ["O", 0.3639, 0.4543, 0.2425], ["O", 0.0566, 0.6425, 0.6696], ["Ta", 0.7559, 0.9031, 0.8269], ["O", 0.8418, 0.716, 0.4864], ["O", 0.8588, 0.4626, 0.8787], ["Y", 0.5153, 0.1405, 0.0136], ["O", 0.138, 0.4626, 0.848], ["O", 0.1745, 0.68, 0.2897], ["O", 0.8432, 0.9413, 0.9801], ["O", 0.5463, 0.7535, 0.2052], ["Ta", 0.2464, 0.7146, 0.4506], ["O", 0.3729, 0.8022, 0.3816], ["O", 0.1029, 0.939, 0.6628], ["O", 0.3638, 0.0584, 0.1223], ["O", 0.4023, 0.2804, 0.4348], ["Y", 0.9518, 0.8171, 0.6257], ["O", 0.7514, 0.0937, 0.2086], ["O", 0.5275, 0.0584, 0.587], ["O", 0.1665, 0.3418, 0.3295], ["Ta", 0.1127, 0.0163, 0.4838], ["O", 0.1086, 0.8268, 0.458], ["O", 0.4297, 0.1424, 0.8411], ["Ta", 0.6743, 0.7524, 0.5377], ["O", 0.6457, 0.0456, 0.837], ["O", 0.9801, 0.5485, 0.3922], ["Y", 0.2996, 0.312, 0.8124], ["O", 0.6605, 0.9129, 0.4288], ["O", 0.4641, 0.5256, 0.5317], ["O", 0.9595, 0.2543, 0.3541], ["O", 0.1348, 0.2112, 0.8206], ["O", 0.0376, 0.4682, 0.185], ["O", 0.8258, 0.3118, 0.169], ["Ta", 0.201, 0.5031, 0.2595], ["O", 0.7416, 0.854, 0.6617], ["O", 0.8102, 0.6181, 0.234], ["O", 0.4547, 0.0158, 0.3299], ["O", 0.3234, 0.4959, 0.7233], ["O", 0.6567, 0.5085, 0.0916], ["Ta", 0.0349, 0.077, 0.7538], ["Y", 0.9815, 0.7298, 0.2512], ["Y", 0.3413, 0.2192, 0.2682], ["Y", 0.7199, 0.7934, 0.1041], ["O", 0.9335, 0.9853, 0.4513], ["Ta", 0.7882, 0.0008, 0.3584], ["O", 0.832, 0.871, 0.2524], ["O", 0.2924, 0.9873, 0.5321], ["Ta", 0.5521, 0.1589, 0.7182], ["O", 0.9173, 0.1914, 0.8483], ["Ta", 0.6979, 0.2605, 0.2755], ["O", 0.19, 0.2308, 0.1381], ["Ta", 0.5587, 0.4305, 0.9769], ["O", 0.175, 0.071, 0.3427], ["O", 0.2027, 0.352, 0.599], ["Ta", 0.1892, 0.6127, 0.7629], ["O", 0.33, 0.8266, 0.0964], ["O", 0.6431, 0.6473, 0.4078], ["O", 0.2485, 0.5333, 0.4374], ["O", 0.6763, 0.2601, 0.7025], ["O", 0.1347, 0.7127, 0.9067], ["O", 0.2751, 0.7016, 0.6158], ["Y", 0.1622, 0.036, 0.0871], ["O", 0.4378, 0.2921, 0.6683], ["O", 0.0781, 0.9798, 0.9048], ["O", 0.6702, 0.6221, 0.6501], ["Y", 0.758, 0.4373, 0.7071], ["Y", 0.0259, 0.3595, 0.5059], ["Ta", 0.8093, 0.5549, 0.4007], ["O", 0.5452, 0.2511, 0.2049], ["O", 0.5786, 0.4885, 0.8245], ["O", 0.9101, 0.7028, 0.0545], ["O", 0.9868, 0.3234, 0.0244], ["Y", 0.4712, 0.6253, 0.6965]]}, "run_times": ["r²SCAN and HSE06 on the channel's crystal in our DFT code (4 atoms): 11 s on 16 vCPUs (Intel Xeon).", "melt, quench and vibrations of the glass with PET-MAD, 6 runs (99 atoms): 1,060 to 2,200 s each on 4 vCPUs (AMD EPYC, Intel Xeon).", "r²SCAN relaxation of the glass in our DFT code, 6 runs (99 atoms): 220 to 513 s each on 16 vCPUs (AMD EPYC, Intel Xeon).", "levels of the glass in our DFT code, once with HSE06 and twice with dielectric-dependent PBE0, 6 runs (99 atoms): 176 to 459 s each on 16 vCPUs (AMD EPYC, Intel Xeon).", "melt and quench of the insulator on the channel with PET-MAD, 10 runs (276 atoms): 1,304 to 1,687 s each on 16 vCPUs (AMD EPYC).", "r²SCAN relaxation of the stack in our DFT code, 10 runs (366 atoms): 372 to 1,172 s each on 16 vCPUs (AMD EPYC, Intel Xeon)."]}